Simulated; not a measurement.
{"material": "amorphous Ge₈Te₆₀S₃₂", "nominal_atomic_percent": {"Ge": 8.0, "S": 32.0, "Te": 60.0}, "how_its_cells_were_made": "A learned potential (a NEP) cooled 6 melts of about 100 atoms (starting temperature 1200 K) at 0.7 K/ps, under 0.3 GPa, and another, PET-MAD, annealed them. VASP, in r²SCAN+rVV10 without spin, then relaxed each glass's atoms and volume at 0 K. The melts were cooled under a load, which was chosen to bring six trial glasses near their measured densities. So fast a quench leaves more disorder than a real glass has, and the composition may really crystallise or unmix.", "cell": "Number 4 of 6. One cell's values scatter about the glass's.", "atoms_in_the_cell": {"Ge": 8, "S": 32, "Te": 60}, "structure": {"method": "A learned potential's quench, last relaxed in r²SCAN+rVV10 by our DFT code.", "cubic_cell_side_angstrom": 14.904, "positions_angstrom": {"Ge": [[1.22, 10.47, 6.62], [0.04, 13.19, 6.29], [14.12, 9.83, 0.14], [11.87, 13.0, 4.97], [14.58, 8.31, 12.53], [14.32, 4.89, 3.21], [14.84, 7.24, 9.74], [12.4, 7.36, 2.0]], "S": [[4.02, 8.28, 10.27], [3.77, 4.13, 13.4], [13.37, 9.38, 2.17], [11.53, 13.78, 7.03], [0.94, 8.88, 5.09], [1.77, 3.01, 10.33], [12.88, 6.43, 3.97], [2.04, 12.42, 5.71], [0.96, 8.6, 14.33], [2.57, 0.02, 9.96], [3.99, 0.45, 11.32], [13.26, 6.04, 0.38], [0.1, 0.04, 7.62], [0.19, 5.59, 1.24], [7.29, 10.02, 6.08], [13.33, 7.55, 8.17], [14.59, 12.01, 0.11], [0.54, 9.19, 10.68], [14.15, 6.29, 11.71], [10.2, 7.35, 1.58], [1.61, 1.42, 2.69], [12.73, 9.32, 13.35], [10.44, 14.11, 3.61], [14.16, 11.36, 7.3], [2.52, 9.79, 8.19], [3.76, 6.12, 1.77], [6.97, 3.52, 6.91], [13.91, 13.61, 4.34], [13.08, 3.03, 3.29], [10.16, 4.29, 13.39], [1.27, 4.77, 4.46], [1.6, 6.17, 8.74]], "Te": [[8.1, 13.78, 10.79], [4.19, 13.97, 14.52], [5.59, 12.82, 6.69], [7.0, 11.2, 9.83], [10.39, 11.48, 11.12], [5.15, 0.64, 1.73], [14.16, 4.0, 7.53], [9.38, 13.67, 14.57], [6.49, 7.61, 6.71], [5.24, 10.99, 12.66], [2.74, 2.66, 0.66], [9.63, 8.07, 8.37], [10.78, 6.62, 13.24], [7.0, 1.47, 12.87], [4.27, 8.3, 2.76], [1.59, 0.86, 13.82], [7.1, 10.5, 1.12], [6.88, 13.57, 2.76], [0.9, 2.7, 5.67], [4.69, 4.44, 3.24], [1.07, 12.18, 2.1], [11.5, 14.03, 1.39], [7.01, 7.84, 0.33], [9.15, 0.98, 8.57], [14.33, 2.77, 13.44], [8.31, 7.72, 12.77], [11.45, 10.49, 5.21], [8.72, 4.99, 9.81], [14.28, 1.46, 1.87], [9.39, 10.72, 3.17], [9.03, 11.03, 13.75], [12.7, 1.03, 6.96], [5.96, 4.7, 10.37], [2.62, 11.71, 12.01], [3.31, 8.24, 5.31], [9.18, 8.05, 3.68], [13.3, 14.64, 10.86], [4.83, 12.24, 3.94], [4.84, 8.24, 12.57], [12.28, 0.92, 13.17], [11.9, 9.16, 9.51], [6.17, 0.99, 10.22], [8.33, 2.2, 1.26], [14.31, 3.08, 10.55], [5.12, 4.98, 7.51], [11.46, 4.65, 6.93], [10.14, 2.72, 10.44], [2.66, 12.37, 9.36], [10.13, 2.42, 6.17], [6.14, 4.1, 13.36], [8.19, 13.54, 6.34], [13.02, 12.12, 11.82], [2.69, 5.26, 10.75], [4.42, 0.5, 7.0], [3.47, 11.59, 0.93], [10.69, 3.5, 0.75], [7.41, 4.38, 2.82], [6.08, 1.96, 5.31], [9.0, 10.8, 7.57], [6.38, 8.28, 9.48]]}}, "density": {"method": "The volume that VASP's r²SCAN+rVV10 gave after the learned potential's quench.", "known_error": "It was about 4% under the measured density in 32 chalcogenide glasses and films.", "g_per_cm3": 4.65}, "thermal_conductivity": {"method": "Calculated by the harmonic theory of Allen and Feldman, in r²SCAN+rVV10 without spin, by our plane-wave PAW DFT code. That relaxed the cell's atoms again at its volume, to 0.003 eV/Å, and found its force constants by perturbation theory, at 300 eV and Γ. They were interpolated to 4×4×4 wavevectors, with the long-ranged forces of the Born charges. A mode's diffusivity sums its couplings to the others by the heat flux, and we gave that sum's delta function a Gaussian's standard deviation of 0.35 meV, which is four spacings of the lower half of the modes. The modes have Bose–Einstein statistics, and the structure is frozen at every temperature. Anharmonicity, the long free paths of sound waves, any electrons' heat and a film's interfaces are left out.", "known_error": "It usually reads low, and it failed its check on changes. For about 35 chalcogenide glasses and films at room temperature, it gave a median of about 0.75 of the measured value, and 0.6 to 1.15 for eight in ten. Most bulk selenides read about 0.7, as did Ge₂Sb₂Te₅, the best-measured film, while one laboratory's films and two Te-rich glasses mostly read high. It followed the changes among bulk Ge–Ga–Se glasses, but among like tellurides it did worse than assuming none. Other temperatures are unchecked, and many such glasses soften or crystallise below 600 K.", "at_300_k_w_per_m_k": 0.132, "along_x_y_and_z_at_300_k_w_per_m_k": [0.123, 0.14, 0.133], "by_temperature_w_per_m_k": {"100 K": 0.123, "150 K": 0.128, "200 K": 0.13, "250 K": 0.132, "300 K": 0.132, "400 K": 0.133, "500 K": 0.133, "600 K": 0.133}}, "dielectric_response": {"method": "Perturbation theory in r²SCAN+rVV10 by our DFT code, on one shifted k-point, with the ions' part from the harmonic modes at Γ. One soft mode can dominate that part in a cell.", "known_error": "These weren't checked against measurements, and defect levels in a quenched cell's gap can inflate them. In 99 chalcogenide cells the electronic constant was a median 6% above that of a method in VASP, and the static one 9%. In this cell, the program warned that the k-points may be too few for this response.", "electronic_dielectric_constant": 11.4, "static_dielectric_constant": 23.6, "mean_born_charges_e": {"Ge": 2.86, "S": -1.54, "Te": 0.44}}, "run_times": ["r²SCAN+rVV10 relaxation, perturbation theory with a field and Allen–Feldman sums in our DFT code (100 atoms): 1,029 s on 16 vCPUs (AMD EPYC)."]}